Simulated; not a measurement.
{"formula": "Ag2Au2Zn7", "space_group": "Imm2", "property": "Bader charges", "method": {"name": "r²SCAN, with Bader's analysis of the density", "program": "our DFT code", "known_error": "In our tests on over 100 crystals, our DFT code's and VASP's mean charges of an element differed by 0.01 e in the median, and by about 0.3 e at most, in perchlorates, where our DFT code's match a calculation with all the electrons."}, "notes": ["Sites are numbered by element in the order of the structure's list, and are given only where an element's atoms differ by 0.05 e or more.", "A Bader charge is not an oxidation state: in a salt it's usually smaller, and in an alloy it also counts how the atoms share the space.", "Our own script averages the atoms' charges, and gives any maximum of the density on a bond between two like atoms of a non-metal or metalloid to those atoms.", "Electrons between the atoms, as in an electride, count as an atom's unless the density has a maximum there.", "The values leave out spin–orbit coupling."], "caution": "The crystal's structure or ground state is in some doubt; see the notes after the results.", "values": {"mean_charges_e": {"Ag": -0.21, "Au": -0.91, "Zn": 0.32}, "charges_of_unlike_sites_e": {"Zn1": 0.25, "Zn2": 0.31, "Zn3": 0.36, "Zn4": 0.33}, "mean_basin_volumes_Å3": {"Ag": 17.6, "Au": 21.4, "Zn": 13.5}}, "structure": {"cell": {"a": 4.379, "b": 10.758, "c": 7.312}, "sites": [["Ag", "2a", 0, 0, 0], ["Ag", "2b", 0, 0.5, 0.2526], ["Au", "4d", 0, 0.2264, 0.2685], ["Zn", "2a", 0, 0, 0.375], ["Zn", "4d", 0, 0.1364, 0.6756], ["Zn", "4d", 0, 0.3704, 0.5839], ["Zn", "4d", 0, 0.3447, 0.9509]], "relaxed_in": "r²SCAN", "starting_structure": "a calculated one from the Alexandria database"}, "ground_state": {"method": "r²SCAN", "program": "our DFT code", "energy_above_hull_meV_per_atom": 31, "magnetic_order": "none"}, "notes_on_the_results": {"notes": ["The remaining notes are on the crystal's structure and ground state.", "The crystal's relaxation moved far from the starting structure."]}, "run_times": {"this_property": ["Our DFT code, r²SCAN single point with Bader charges (11 atoms, 540 k-points): 2.1 min on 4 vCPUs (Intel Xeon)."]}}